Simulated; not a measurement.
{"formula": "NaSrTlSn", "space_group": "F-43m", "property": "relaxed structure and formation energy", "method": {"name": "r²SCAN", "program": "our DFT code", "known_error": "On alloys and other crystals with few anions or none in our tests, it missed measured formation enthalpies by 0.05 eV per atom and volumes by 1.5% on average. Its competing phases and elements may have used any of our builds. Put on one zero, their energies agreed within 0.13 meV per atom in nine of ten, but about one magnetic run in fifty ended in another state."}, "notes": ["A learned potential took the relaxation's first steps, and DFT finished it. No distortion of lower symmetry was looked for, except any that an order of spins or orbitals brings, so the crystal may be unstable against one.", "The hull is built from a list of measured and predicted phases of these elements, in the same method. Most of those were relaxed by a learned potential and then loosely by DFT, which in a few left the potential's cell as it was.", "Without spin–orbit coupling, which lowers free atoms of Tl, Pb, Bi and Po, the cohesive energy is too high.", "Our list of phases has no other structure of this formula, so none was compared.", "With spin–orbit coupling a gap in r²SCAN is usually too narrow, so it needn't be nearer the real one than the gap without."], "caution": "Some of these results are doubtful; see the notes after them.", "values": {"formation_energy_eV_per_atom": -0.428, "energy_above_hull_meV_per_atom": 52, "cohesive_energy_eV_per_atom": 2.48, "band_gap_eV": 0.25, "gap_is_direct": false, "least_direct_gap_eV": 0.44, "density_g_per_cm3": 5.94, "volume_Å3_per_atom": 30.3, "magnetic_order": "none", "formation_energy_with_spin_orbit_eV_per_atom": -0.439, "band_gap_with_spin_orbit_eV": 0.0, "states_at_fermi_level_with_spin_orbit_per_eV_per_atom": 0.007, "dimensions_of_bonding": 3, "is_polar": false, "nearest_neighbours_Å": {"Na–Sn": 3.4, "Na–Tl": 3.4, "Sr–Tl": 3.4}, "neighbours": {"Na": "4 Tl at 3.40 Å, 4 Sn at 3.40 Å and 6 Sr at 3.93 Å", "Sr": "4 Tl at 3.40 Å, 4 Sn at 3.40 Å and 6 Na at 3.93 Å", "Tl": "4 Sr at 3.40 Å and 4 Na at 3.40 Å", "Sn": "4 Na at 3.40 Å and 4 Sr at 3.40 Å"}, "shortest_distances_of_other_pairs_Å": {"Tl–Sn": 3.93}, "lowest_mixture_of_other_formulas": [{"formula": "NaTl", "space_group": "Fd-3m", "share_of_atoms": 0.5, "formation_energy_eV_per_atom": -0.165, "structure_is_from": "the Materials Project"}, {"formula": "SrSn", "space_group": "Cmcm", "share_of_atoms": 0.5, "formation_energy_eV_per_atom": -0.795, "structure_is_from": "the Materials Project"}], "energy_above_that_mixture_meV_per_atom": 52}, "structure": {"cell": {"a": 7.855}, "sites": [["Na", "4a", 0, 0, 0], ["Sr", "4b", 0.5, 0.5, 0.5], ["Tl", "4c", 0.25, 0.25, 0.25], ["Sn", "4d", 0.75, 0.75, 0.75]], "relaxed_in": "r²SCAN", "before_relaxation": {"source": "a calculated one from the Alexandria database", "space_group": "F-43m", "cell": {"a": 7.9}, "sites": [["Na", "4a", 0, 0, 0], ["Sr", "4b", 0.5, 0.5, 0.5], ["Tl", "4c", 0.25, 0.25, 0.25], ["Sn", "4d", 0.75, 0.75, 0.75]]}}, "notes_on_the_results": {"notes": ["The values with spin–orbit coupling rest on a further run, with no atom moved. All the others leave it out. In our tests on six compounds, our DFT code and VASP differed by 0.01 eV per atom on average in the coupling's effect on the formation energy. The states at the Fermi level that it has with the coupling are averaged over about 0.1 eV, and the mesh of k-points doesn't resolve so few.", "With a gap as narrow as this crystal's, r²SCAN can put the wrong valley lowest, as it does in Ge.", "The formation energy is relative to bcc Na, fcc Sr (ferromagnetic in r²SCAN, unlike the real metal; the moments lower that metal by about 8 meV per Sr atom), hcp Tl and grey Sn.", "No moments survive from a start with parallel spins.", "The band gap is indirect, from a point near k = (0.36, 0.36, 0) to a point near k = (0.46, 0.46, 0). At their nearest, the two edges' k-points lie 0.12 Å⁻¹ apart. The least direct gap lies at a point near k = (0.39, 0.39, 0). Here k is in the reciprocal axes of the conventional cell.", "With spin–orbit coupling any gap is at most 0.05 eV.", "In r²SCAN, a gap as narrow as this crystal's is often half the real one, or less."]}, "run_times": {"relaxation_and_ground_state": ["The learned potential PET-MAD, first guess at the structure, which DFT may not use (4 atoms): 14 s on 4 vCPUs (Intel Xeon).", "Our DFT code, r²SCAN single point, 3 runs (4 atoms): from 4 s (5×5×5 k-mesh) to 5 s (7×7×7 k-mesh) on 4 vCPUs (Intel Xeon), summing to 14 s.", "Our DFT code, r²SCAN relaxation (4 atoms, 6×6×6 k-mesh, 4 steps): 8 s on 4 vCPUs (Intel Xeon).", "Our DFT code, r²SCAN single point with band energies, 4 runs (4 atoms, 6×6×6 k-mesh): from 4 s (bands at 21 k-points) to 7 s (bands at 38 k-points) on 4 vCPUs, summing to 24 s.", "Our DFT code, r²SCAN+SOC single point with band energies (4 atoms, 5×5×5 k-mesh, bands at 10 k-points): 8 s on 4 vCPUs (Intel Xeon).", "Our DFT code, r²SCAN+SOC single point with density of states (4 atoms, 11×11×11 k-mesh): 15 s on 16 vCPUs (Intel Xeon).", "Together these used 8.5 vCPU-minutes."]}}